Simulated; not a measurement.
{"formula": "Cu2ZrIn", "space_group": "Fm-3m", "property": "phonon-limited electrical resistivity", "method": {"name": "Harmonic phonons and their coupling to the electrons by linear response in r²SCAN, without spin–orbit coupling, and then the Boltzmann equation, whose result our own script scales to the converged plasma energy", "program": "dft", "known_error": "In our tests it gave 0.35 to 1.6 times the measured resistivities of 37 compounds, and typically 0.85 times."}, "notes": ["The mesh of phonons stands for a supercell 14 Å wide. The electrons' smearing of 0.4 eV, with which the phonons were calculated, can hide a weak charge-density wave. For the sums over the Fermi surface, the phonons and their coupling were interpolated onto a much denser mesh.", "The wire is a square one along an edge of the cubic cell, whose walls scatter every electron diffusely. Wires in other directions may differ: in our two tests on cubic metals, they gave up to 7% more in NiAl, and about twice as much in ReO₃.", "In our tests on 20 superconductors, λ in r²SCAN was typically 1.5 times the value inferred from experiment."], "caution": "Some of these results are doubtful; see the notes after them.", "structure": {"cell": {"a": 6.386}, "sites": [["Cu", "8c", 0.25, 0.25, 0.25], ["Zr", "4a", 0, 0, 0], ["In", "4b", 0.5, 0.5, 0.5]], "relaxed_in": "r²SCAN", "starting_structure": "a measured one from the Crystallography Open Database"}, "values": {"resistivity_300K_microohm_cm": 15, "resistivity_rise_300K_percent_per_K": 0.35, "resistivity_77K_microohm_cm": 2.9, "resistivity_of_8nm_wire_along_best_of_three_axes_300K_microohm_cm": 27, "current_weighted_mean_free_path_300K_nm": 8.7, "drude_lifetime_300K_fs": 12, "electronic_thermal_conductivity_by_wiedemann_franz_300K_W_per_m_K": 48, "plasma_energy_eV": 5.2, "root_mean_square_fermi_speed_1e6_m_per_s": 0.73, "states_of_both_spins_at_fermi_level_per_eV_per_atom": 0.32, "electron_phonon_coupling_lambda": 0.32, "transport_electron_phonon_coupling": 0.37, "phonon_energy_below_which_half_of_the_transport_coupling_lies_meV": 12, "phonon_energy_below_which_half_of_the_resistivity_at_77K_lies_meV": 10}, "ground_state": {"method": "r²SCAN", "program": "dft", "energy_above_hull_meV_per_atom": 0, "magnetic_order": "none"}, "notes_on_the_results": {"notes": ["In μΩ cm, the resistivity is 1207 times the transport coupling, λ_tr, over the square of the plasma energy in eV, times 0.97 for how fully 300 K excites the phonons, and times 0.97 for the rest: the current favours the states that scatter least, and the bands change within kT of the Fermi level. The rise with temperature and the value at 77 K are by Ziman's formula, which at 77 K lay 10 to 80% above the full Boltzmann equation in our tests.", "The mean free path isn't scaled to the converged plasma energy, and its convergence with the mesh for the Fermi surface wasn't checked. With an eighth of the points on the mesh for the Fermi surface, the resistivity comes out within 1%, and the wire's differs by 1%. The full mesh's density of states is within 3% of the converged one. The phonons' own mesh wasn't refined. The phonons were calculated directly at none of the wavevectors that would double the primitive cell, so an instability there could be missed."]}, "run_times": {"this_property": ["r²SCAN single point (4 atoms, 5×5×5 k-mesh): 8 s on 4 vCPUs (Intel Xeon).", "r²SCAN relaxation (4 atoms, 8×8×8 k-mesh, 4 steps): 11 s on 4 vCPUs (AMD EPYC 7R43).", "r²SCAN relaxation (4 atoms, 15×15×15 k-mesh, 2 steps): 3 s on one H100 GPU.", "r²SCAN DFPT electron–phonon coupling with its ground state, Boltzmann resistivity and Eliashberg equations (4 atoms, 9×9×9 k-mesh, 3×3×3 q-mesh, 22×22×22 fine k- and q-mesh): 31 min on 16 vCPUs (Intel Xeon).", "Together these used 8.3 vCPU-hours and 3 s of an H100."]}}